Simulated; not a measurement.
{"formula": "Rb3BiCl6", "space_group": "P2_1/c", "property": "vacancy", "of": {"defect": "Cl vacancy", "charge": 0}, "method": {"name": "r²SCAN+rVV10 supercell, relaxed in a fixed cell", "program": "dft", "known_error": "In 25 pure metals the vacancy's energy was 0.3 eV from the measured one on average and up to 1.1 eV off, and five vacancies other than O's in compounds with a gap were 0.2 to 1.1 eV too low; no alloy or metallic compound was checked, and of magnetic compounds only two oxides, whose O vacancies were 0.3 and 0.9 eV too high."}, "notes": ["Only the neutral defect was calculated, though in a crystal with a gap a charged one may cost less.", "An element's sites are numbered in the order in which the structure lists them.", "The values leave out spin–orbit coupling.", "The remaining notes are on the crystal's structure and ground state.", "Without spin–orbit coupling, the gap in r²SCAN+rVV10 of a compound of Pb, Bi or Po can be far wider than the real one, as it is in PbTe and Bi₂Te₃.", "With spin–orbit coupling a gap in r²SCAN+rVV10 is usually too narrow, so it needn't be nearer the real one than the gap without."], "structure": {"cell": {"a": 7.533, "b": 8.278, "c": 12.914, "beta": 122.96}, "sites": [["Rb", "2a", 0, 0, 0], ["Rb", "4e", 0.2103, 0.0832, 0.7446], ["Bi", "2d", 0.5, 0, 0.5], ["Cl", "4e", 0.1526, 0.1703, 0.4479], ["Cl", "4e", 0.2668, 0.7225, 0.4254], ["Cl", "4e", 0.403, 0.058, 0.2684]], "relaxed_in": "r²SCAN+rVV10", "starting_structure": "a calculated one from the Open Quantum Materials Database"}, "values": {"formation_energy_with_its_atom_put_in_its_element_eV": null, "element_as": null, "change_of_net_moment_muB": null}, "ground_state": {"method": "r²SCAN+rVV10", "program": "dft", "energy_above_hull_meV_per_atom": 20, "magnetic_order": "none"}, "notes_on_the_results": {"notes": ["Its energy isn't settled. Of the 43 atoms over 5.4 Å away, it moves 10 by more than the 0.5 Å that is allowed. The largest such move is Rb's 0.95 Å, so the supercell may be too small for it, or the crystal unstable. In a supercell of 60 atoms that repeats every 11.2 Å, the calculation gave 3.15 eV for the vacancy on Cl1, against Cl₂ molecules. The vacancy is set against the supercell relaxed without it, which lies 0.17 eV under the undistorted crystal. The cell's net moment changed by 1.00 μB. A lone vacancy's energy in this crystal may be very different, so nothing here counts as a value. A learned potential (PET-OMat) gave DFT its first guess.", "The remaining notes are on the crystal's structure and ground state.", "The crystal lies 20 meV per atom above another structure of this formula, one built by analogy with a form of Rb₃TlCl₆, in space group P2_1/c too but with its atoms arranged differently."]}, "run_times": {"this_property": ["The learned potential PET-OMat, relaxations of a supercell with a vacancy (59 atoms, 3 defect positions): 83 s on 16 vCPUs (Intel Xeon).", "r²SCAN+rVV10 relaxation in a fixed cell, 15 runs (4 k-points): from 30 s (59 atoms, 12 steps) to 1.8 min (59 atoms, spin-polarised, 6 steps) on 16 vCPUs, summing to 20 min.", "r²SCAN+rVV10 single point, 25 runs: from 16 s (20 atoms, 36 k-points) to 3.0 min (59 atoms, 12 k-points, spin-polarised) on 16 vCPUs, summing to 29 min.", "r²SCAN+rVV10 single point (20 atoms, 12 k-points): 21 s on 4 vCPUs (Intel Xeon).", "Together these used 13 vCPU-hours.", "Its runs, timed or not, include those on the perfect crystal, but not any shared ones behind its element's energy."]}}